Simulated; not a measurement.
{"formula": "SrLaY2Se4", "space_group": "P2/m", "property": "orbital make-up of the electronic states", "method": {"name": "r²SCAN+rVV10, with Löwdin's projections of the states", "program": "our DFT code", "known_error": "In our tests on 61 crystals, our DFT code and VASP agreed within 0.05 eV on a centre and 1 point on a share nine times in ten, but another choice of orbitals often changes a share by 10 to 60% of itself, and typically moves a centre by 0.1 eV, or by 0.3 for an early metal's d and 0.7 for a metal's p."}, "notes": ["Our DFT code projects the states on free atoms' orbitals, made orthogonal by Löwdin's method, and our own script averages over energy, so counts and shares are approximate.", "A shell's centre is the mean energy of the middle 80% of its filled states, over all its element's atoms, and its marks are the means around their 10% and 90% points. Its count includes its share of the bonds, so a formally empty shell has one too.", "Energies are from the Fermi level, and states are counted down to −12 eV, or −17 for La 5d, Y 4d and Se 4p. A shell may have gaps between its marks, so its centre is a mean and needn't be a level. Weight in a distant band can pull a mark far out, and the centre too.", "Densities of states are of both spins, and are converged to about 5%, except beside narrow peaks and in dips. Those at the Fermi level are averaged over about 0.1 eV, so beside a steep edge they take in its tail.", "The rest of the states lies in shells that aren't named, such as most elements' outer s, or in no orbital, as between the atoms. Most metals' empty p shells aren't projected on, so their neighbours' counts and shares take in part of that weight.", "The empty d shell of Sr is projected on for the shares, and not for the counts.", "The d shells of Sr, La and Y are wide enough to take in part of the neighbours' states, so their weight in the filled states and at the Fermi level can be too high.", "The f shell of La is empty in the free atom, so its count is mixed in from other states, and its weight in the filled states and at the Fermi level depends much on the projection.", "These states are calculated without spin–orbit coupling, which would split Se 4p."], "structure": {"cell": {"a": 7.26, "b": 4.163, "c": 7.299, "beta": 109.07}, "sites": [["Sr", "1a", 0, 0, 0], ["La", "1e", 0.5, 0.5, 0], ["Y", "1f", 0, 0.5, 0.5], ["Y", "1g", 0.5, 0, 0.5], ["Se", "2m", 0.2429, 0, 0.7317], ["Se", "2n", 0.2558, 0.5, 0.2683]], "relaxed_in": "r²SCAN+rVV10", "starting_structure": "a calculated one from the Alexandria database"}, "values": {"filled_shells": {"La 5d": {"electrons_per_atom": 2.3, "centre_eV": null, "lower_mark_eV": null, "upper_mark_eV": -0.3}, "La 4f": {"electrons_per_atom": 0.2, "centre_eV": -2.34, "lower_mark_eV": -5.0, "upper_mark_eV": -0.1}, "Y 4d": {"electrons_per_atom": 2.1, "centre_eV": null, "lower_mark_eV": null, "upper_mark_eV": -0.3}, "Se 4p": {"electrons_per_atom": 4.7, "centre_eV": -4.82, "lower_mark_eV": -5.9, "upper_mark_eV": -4.0}}, "states_at_the_fermi_level_per_eV_per_atom": 0.44, "mean_states_per_eV_per_atom_in_ranges_from_the_fermi_level": {"−1.5 to 0 eV": 0.24, "−0.3 to 0 eV": 0.37, "0 to 0.3 eV": 0.49, "0 to 1.5 eV": 0.93}, "shares_at_the_fermi_level_percent": {"Y 4d": 47, "La 5d": 24, "Sr 4d": 9, "Se 4p": 7, "La 4f": 6, "the rest": 6}, "states_at_the_fermi_level_per_eV_per_atom_of_its_element": {"Sr 4d": 0.31, "La 5d": 0.85, "La 4f": 0.23, "Y 4d": 0.84, "Se 4p": 0.064}}, "ground_state": {"method": "r²SCAN+rVV10", "program": "our DFT code", "energy_above_hull_meV_per_atom": 23, "magnetic_order": "none"}, "notes_on_the_results": {"notes": ["Part of La 5d lies far down, among the s bands, which pull its lower mark down to −10.0 eV, and can pull its centre too, which comes out at −3.42 eV, so neither is given as a value.", "Part of Y 4d lies far down, among the s bands, which pull its lower mark down to −10.6 eV, and can pull its centre too, which comes out at −3.77 eV, so neither is given as a value.", "Within 1.5 eV of the Fermi level the density of states, per eV and atom and averaged over about 0.1 eV, is highest (3.23) at the upper end of that range. Within 1.5 eV of the Fermi level it is lowest (0.071) at the lower end of that range."]}, "run_times": {"this_property": ["Our DFT code, r²SCAN+rVV10 single point with density of states, 2 runs (8 atoms, 225 k-points, 1,600-point k-mesh for the density of states): 39 to 40 s each on 16 vCPUs (AMD EPYC).", "Of these, the runs added for the analysis of the shells (methods run: r²SCAN+rVV10) used 11 vCPU-minutes.", "Of these, the runs added for the analysis of the Fermi level (methods run: r²SCAN+rVV10) used 10 vCPU-minutes.", "A calculation may also rest on runs that weren't added for it."]}}